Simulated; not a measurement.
{"formula": "Ti2Al0.75Ga0.25C", "space_group": "P6_3/mmc", "property": "random alloy", "of": {"alloy": "Ti2Al1-xGaxC", "x": 0.25}, "method": {"name": "r²SCAN on a special quasirandom cell of 64 atoms, at 0 K and without the entropy of mixing", "program": "The DFT code, and icet 4.0 for the arrangement", "known_error": "We have no test on such alloys, and in our tests on six alloys of two metals, the mixing energy missed the measured or fitted one by 17 meV per atom on average, and by 48 in Cu–Au."}, "notes": ["Neither end member was found to have moments, and the cell was calculated without spin.", "The cell holds only 4 Ga atoms, so it is a rough stand-in for a random alloy.", "The distances are means over each shared site's 12 nearest atoms.", "Our list of phases has no other structure of this formula, so none was compared."], "structure": {"cell": {"a": 3.058, "c": 13.629}, "sites": [["Ti", "4f", "1/3", "2/3", 0.584], [{"Al": 0.75, "Ga": 0.25}, "2c", "1/3", "2/3", 0.25], ["C", "2a", 0, 0, 0]], "relaxed_in": "r²SCAN", "starting_structure": "one between the relaxed Ti2AlC and Ti2GaC, both begun in the structure of Ti2AlC, which is a calculated one from the Materials Project"}, "values": {"mixing_energy_meV_per_atom": 2.3, "interaction_parameter_eV_per_shared_site": 0.049, "formation_energy_eV_per_atom": -0.804, "density_g_per_cm3": 4.38, "volume_Å3_per_atom": 13.79, "volume_above_vegards_law_percent": 0.0, "mean_nearest_neighbour_distances_Å": {"Ti–Al": 2.87, "Ti–Ga": 2.86, "Al–Al": 3.05, "Al–Ga": 3.06, "Ga–Ga": 3.1}}, "ground_state": {"method": "r²SCAN", "program": "dft", "energy_above_hull_meV_per_atom": 2}, "notes_on_the_results": {"notes": ["The mixing energy takes the end members on the cell's own k-points, and would be 2.1 meV per atom with them on their usual meshes. In our tests on small cells of metals, the k-points left errors of up to 4 meV per atom in the mixing energy.", "The structure is the supercell's average, in Ti2AlC's symmetry, and the atoms lie up to 0.04 Å from its sites. A learned potential took the relaxation's first steps, and DFT finished it.", "The formation energy is relative to ω-Ti (lower in r²SCAN than its usual form), fcc Al, α-Ga and graphite."]}, "run_times": {"this_property": ["r²SCAN single point, 12 runs (8 atoms): from 6 s (432 k-points, light settings) to 87 s (960 k-points) on 4 vCPUs, summing to 5.5 min.", "r²SCAN single point (64 atoms, 120 k-points): 6.4 min on 16 vCPUs (Intel Xeon).", "r²SCAN relaxation, 2 runs (8 atoms, 432 k-points): 37 s (5 steps) and 49 s (7 steps) on 4 vCPUs.", "r²SCAN relaxation (64 atoms, 60 k-points, 4 steps): 19 min on 16 vCPUs (AMD EPYC).", "r²SCAN single point with band energies, 2 runs (8 atoms, 507 k-points, bands at 164 k-points): 8 to 15 s each on 4 vCPUs.", "The learned potential PET-MAD, first guess at the structure, which DFT may not use (8 atoms): 12 s on 4 vCPUs (AMD EPYC).", "The learned potential PET-MAD, relaxations of the shaken end members, with the choice of their supercell (64 atoms): 37 s on 4 vCPUs (AMD EPYC).", "icet and the learned potential PET-MAD, search for a special quasirandom structure, and its relaxation to start DFT from (64 atoms): 35 s on 4 vCPUs (AMD EPYC).", "Together these used 7.3 vCPU-hours.", "Its runs, timed or not, include those on its pure end members."]}}